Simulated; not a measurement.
{"formula": "FeCo3", "space_group": "P2_1/m", "property": "magnetocrystalline anisotropy and orbital moments", "method": {"name": "r²SCAN with spin–orbit coupling, in the projected form, by second variation, summed by tetrahedra, without the spins' canting", "program": "dft", "known_error": "On 20 ferromagnetic metals in our tests, given their measured structures and orders, it had the measured easy direction for 16 and the anisotropy constant within a factor of two for 10, but another order can reverse its sign. r²SCAN has no unique form for spins that can tilt. On 60 random magnets with small cells, in the DFT code but with smearing, older PAW data and coarser k-meshes, the spin–orbit part in its multicollinear form, which we trust less, differed from the projected form's by a median of 21%, and had the other sign for 6."}, "notes": ["The anisotropy is for 0 K, and includes the dipolar energy. We haven't tested the orbital moments against measurements.", "An element's sites are numbered as they come in the structure.", "The remaining notes are on the crystal's structure and ground state.", "r²SCAN puts the magnetic metals Cr, Fe and Co too low in energy beside many of their compounds, so one that has been made can seem unstable, most of all where that element is among its competing phases.", "r²SCAN can give a metal moments that are too large, or that the real one lacks, and can choose the wrong order."], "caution": "Some of these results are doubtful; see the notes after them.", "structure": {"cell": {"a": 4.673, "b": 3.982, "c": 4.884, "beta": 100.17}, "sites": [["Fe", "2e", 0.1295, 0.25, 0.4352], ["Co", "2e", 0.1264, 0.25, 0.9371], ["Co", "2e", 0.6243, 0.25, 0.6888], ["Co", "2e", 0.6293, 0.25, 0.1847]], "relaxed_in": "r²SCAN", "starting_structure": "a calculated one from the Alexandria database"}, "values": {"anisotropy_constant_MJ_per_m3": 0.06, "anisotropy_energy_meV_per_magnetic_atom": 0.0042, "easy_axis": "[−0.03 0 1]", "hard_axis": "b", "direction_is_clear_of_the_k_point_error": false, "spin_magnetisation_T": 2.24, "orbital_moments_μB": {"spins along [−0.03 0 1]": {"Fe": 0.052, "Co1": 0.073, "Co2": 0.072, "Co3": 0.076}, "spins along [1 0 0.20]": {"Fe": 0.053, "Co1": 0.073, "Co2": 0.069, "Co3": 0.078}}}, "ground_state": {"method": "r²SCAN", "program": "dft", "energy_above_hull_meV_per_atom": 36, "magnetic_order": "ferromagnetic"}, "notes_on_the_results": {"notes": ["Spin–orbit coupling is added to the collinear state by second variation. In r²SCAN the spin moments within atomic spheres are Fe 2.93, Co1 2.05, Co2 2.03, Co3 2.06 μB. The magnetic atoms are taken to be those of Fe, Co1, Co2 and Co3.", "The easiest direction comes out as [−0.03 0 1]. Spins along [1 0 0.20] cost 0.0042 meV per magnetic atom more, and along b, the hardest, 0.0047. The barrier between the first two is K = 0.060 MJ/m³, to within about 0.042 from the k-points and how they are summed. K is too near its error, so which direction is easier isn't settled.", "In meV per magnetic atom, the energy along [1 0 0.20] less that along [−0.03 0 1] is made of +0.0044 from spin–orbit coupling in second variation with smearing, +0.0000 from removing the smearing and −0.0002 from the dipolar fields between the atoms (without a sample's shape). Half the change in each element's spin–orbit energy is Fe +0.0052, Co −0.0007. That splits what two elements cause together equally between them, and would add up to the first part if second order were exact.", "Orbital moments are means over a site's atoms, projected on orthogonalised (Löwdin) atomic orbitals, in second variation, and positive where parallel to the atom's spin.", "The anisotropy field 2|K|/M would be 0.068 T and the hardness 0.12, but no field, magnetic hardness or energy product is given as a value, since K's sign isn't settled.", "The dipolar part is summed over the spin density of the run without spin–orbit coupling. It leaves out each atom's field on itself, taking an atom to be all the points that lie nearest to it.", "In its projected form, r²SCAN sees the spin density only along the direction that is being tested, so a tilt of the spins away from that direction has no exchange field. Symmetry lets the spins cant when they lie along some of these directions. The projected form leaves out the energy of that canting, which can exceed the whole anisotropy, and reverse its sign.", "The finest k-mesh has 3,200 points. The directions' energies are summed on it by tetrahedra, which have no smearing but converge more slowly with the k-mesh. The density, the spin and orbital moments and the elements' shares have a Gaussian smearing of 0.1 eV. The PAW data and the cutoff, of 561 eV, are the defaults of the DFT code."]}, "run_times": {"this_property": ["r²SCAN single point (8 atoms, 400 k-points, spin-polarised): 76 s on 4 vCPUs (Intel Xeon).", "NumPy and SciPy, dipolar sum over the spin density: 7 s on 4 vCPUs (Intel Xeon).", "r²SCAN single point with force-theorem magnetic anisotropy, continued from the converged state (8 atoms, 400 k-points, 3,200-point k-mesh for the non-self-consistent bands, spin-polarised): 15 min on 4 vCPUs (Intel Xeon).", "Together these used 66 vCPU-minutes."]}}